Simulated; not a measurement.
{"formula": "TlNbOCl4", "space_group": "Pbca", "property": "effective masses", "method": {"name": "r²SCAN+rVV10 without spin–orbit coupling or phonons, as the bare bands' conductivity masses, averaged over each edge's carriers at 300 K", "program": "The DFT code and BoltzTraP2 26.3.1"}, "notes": ["A carrier's mass is the harmonic mean over directions.", "The distance to the next band is the least at one k-point, among the states within 0.1 eV of the edge.", "Spin–orbit coupling on its heavy atoms can change the masses markedly.", "The remaining notes are on the crystal's structure and ground state.", "A real form can lie above another if it is made at high pressure or temperature. DFT can also misrank two forms, as r²SCAN puts rutile above anatase, and hcp Co above bcc.", "The gap of a halide in r²SCAN+rVV10 is typically 25 to 35% too narrow, by our tests."], "caution": "Some of these results are doubtful; see the notes after them.", "structure": {"cell": {"a": 7.825, "b": 14.909, "c": 12.409}, "sites": [["Tl", "8c", 0.009, 0.1558, 0.1003], ["Nb", "8c", 0.1847, 0.5897, 0.7568], ["O", "8c", 0.0909, 0.0901, 0.7653], ["Cl", "8c", 0.1289, 0.6446, 0.9339], ["Cl", "8c", 0.1386, 0.0608, 0.3173], ["Cl", "8c", 0.1526, 0.7401, 0.6872], ["Cl", "8c", 0.1848, 0.5352, 0.5749]], "relaxed_in": "r²SCAN+rVV10", "starting_structure": "a calculated one from the Materials Project"}, "values": {"electron_mass_mₑ": 3.1, "electron_masses_by_direction_mₑ": {"along b": 1.5, "along c": 3.9, "along a": 24}, "electron_density_of_states_mass_mₑ": 4.0, "effective_density_of_conduction_states_at_300_K_per_cm3": 2e+20, "conduction_bottom_at": "Γ", "distance_to_the_next_conduction_band_eV": 0.0, "hole_mass_mₑ": 1.6, "hole_masses_by_direction_mₑ": {"along b": 0.75, "along a": 3.4, "along c": 4.4}, "hole_density_of_states_mass_mₑ": 2.0, "effective_density_of_valence_states_at_300_K_per_cm3": 6.9e+19, "valence_top_at": "Γ", "distance_to_the_next_valence_band_eV": 0.0}, "ground_state": {"method": "r²SCAN+rVV10", "program": "dft", "energy_above_hull_meV_per_atom": 6, "magnetic_order": "none"}, "notes_on_the_results": {"notes": ["The remaining notes are on the crystal's structure and ground state.", "The crystal lies 6 meV per atom above another structure of this formula, one from our own calculations in space group C2."], "on_the_method": {"known_error": "We have no test on bands as narrow as its electrons', whose masses depend strongly on the functional, and whose real carriers often hop as small polarons, while in our tests the holes' masses of nine semiconductors were 13% off HSE06's."}}, "run_times": {"this_property": ["r²SCAN+rVV10 single point with band energies, 6 runs (56 atoms, 12 k-points): from 18 s (bands at 16 k-points) to 9.4 min (bands at 320 k-points) on 16 vCPUs, summing to 20 min.", "BoltzTraP2, band interpolation and Boltzmann transport (56 atoms, 18 bands, 487 irreducible k-points): 10 s on 4 vCPUs (AMD EPYC).", "Together these used 5.4 vCPU-hours."]}}